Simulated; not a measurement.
{"formula": "Ti3Pt2Ga4", "space_group": "C2/m", "property": "electric field gradients and quadrupole couplings", "method": {"name": "r²SCAN", "program": "dft", "known_error": "These runs use the DFT code's usual PAW data, as the ground state did."}, "notes": ["The gradients are for atoms at rest. Vzz is the tensor's principal value of largest size. A coupling is the size of eQVzz/h, for the isotope's tabulated quadrupole moment Q (Stone, IAEA, INDC(NDS)-0833, 2021). A site's number counts its element's sites in the structure's order.", "Spin–orbit coupling is left out, which can move the gradients at and beside Pt. In our tests it moved some heavy elements' by next to nothing, and Bi's in Bi₂Se₃ by over half.", "We haven't compared a gradient at Pt with measurement, so the known error doesn't cover it.", "The gradients are those of the magnetic state, whose order, uneven filling of the orbitals or slight distortion can give a site a gradient or an asymmetry that the structure's symmetry forbids. Where it makes a site's atoms differ, the largest is given. An NQR line leaves out the hyperfine field of that order, which would split it.", "The remaining notes are on the crystal's structure and ground state.", "r²SCAN can give a metal moments that are too large, or that the real one lacks, and can choose the wrong order."], "caution": "Some of these results are doubtful; see the notes after them.", "values": {"sites": {"Ti1": {"Vzz_1e21_V_per_m2": -5.75, "asymmetry": 0.95, "isotope": "49Ti", "quadrupole_coupling_size_MHz": 34.3, "highest_NQR_line_MHz": 6.65}, "Ti2": {"Vzz_1e21_V_per_m2": -5.51, "asymmetry": 0.62, "isotope": "49Ti", "quadrupole_coupling_size_MHz": 32.9, "highest_NQR_line_MHz": 6.76}, "Pt": {"Vzz_1e21_V_per_m2": 4.76, "asymmetry": 0.61, "Vzz_axis": "at 70° to its shortest bond (to Ga)"}, "Ga1": {"Vzz_1e21_V_per_m2": 6.45, "asymmetry": 0.74, "isotope": "69Ga", "quadrupole_coupling_size_MHz": 26.7, "highest_NQR_line_MHz": 14.5}, "Ga2": {"Vzz_1e21_V_per_m2": -5.95, "asymmetry": 0.53, "isotope": "69Ga", "quadrupole_coupling_size_MHz": 24.6, "highest_NQR_line_MHz": 12.9}}}, "structure": {"cell": {"a": 9.348, "b": 4.315, "c": 8.092, "beta": 120.97}, "sites": [["Ti", "2a", 0, 0, 0], ["Ti", "4i", 0.3374, 0, 0.329], ["Pt", "4i", 0.3896, 0, 0.7259], ["Ga", "4i", 0.0859, 0, 0.4195], ["Ga", "4i", 0.3059, 0, 0.9751]], "relaxed_in": "r²SCAN", "starting_structure": "a calculated one from the Alexandria database"}, "ground_state": {"method": "r²SCAN", "program": "dft", "energy_above_hull_meV_per_atom": 14, "magnetic_order": "ferromagnetic"}, "notes_on_the_results": {"notes": ["By Löwdin's projections in the DFT code, Pt's d orbitals hold 8.91 electrons, and dxy + dx²−y² − (dxz + dyz)/2 − dz² is 0.00, with z along the axis of Vzz. These counts move charge from anions to cations, so they compare only between sites with like neighbours, and to about 0.03 electron. A positive imbalance makes Vzz more positive, but uneven p orbitals, which aren't counted, often outweigh it.", "The gradient at Pt is what is left of large parts that cancel.", "At Ti1, Ti2, Ga1 and Ga2, a coarser mesh of k-points may change the gradient by up to a quarter, or by 0.04 × 10²¹ V/m² where it is small.", "Where the asymmetry is near 1, Vzz's sign and axis say little."]}, "run_times": {"this_property": ["r²SCAN single point with electric field gradients (9 atoms, 3,200 k-points, spin-polarised): 2.3 min on 16 vCPUs (Intel Xeon).", "r²SCAN single point with electric field gradients on a coarser k-mesh as a check (9 atoms, 1,536 k-points, spin-polarised): 80 s on 16 vCPUs (Intel Xeon).", "r²SCAN single point (9 atoms, 720 k-points, spin-polarised): 48 s on 16 vCPUs (AMD EPYC).", "Together these used 71 vCPU-minutes."]}}